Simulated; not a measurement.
{"film": "amorphous In–Ga–Zn oxide (In:Ga:Zn = 1:4:1)", "defect": "one added H", "series": "Added H atoms in amorphous In–Ga–Zn oxide (In:Ga:Zn = 1:4:1), from site to site", "method": "Plane-wave PAW DFT in our DFT code, at the one k-point (¼, ¼, ¼) and at the film's own fixed lattice. r²SCAN found the structures, with the middle of a smooth cutoff at 330 eV in the searches and then at 540 eV. HSE06, DD-PBE0 and HISS are single points at those structures, at 510 eV. DD-PBE0 has 1/ε∞ = 0.294 of exact exchange, by the film's calculated ε∞, and HISS is a double range-separated hybrid. An even number of electrons was relaxed without spin, and then tested for a lower magnetic state in r²SCAN, but in the hybrids only at saddles with a narrow gap. \"HSE06, relaxed\" is no single point, but has each structure converged again in HSE06. At each charge DFT relaxed starting structures about the site, and for a full shell that stayed there a learned potential proposed more. The lowest form at the site was taken, which needn't be the lowest in the cell. Where hops were searched, it then settled, step by step, into any lower minimum that it reaches with its electrons kept, either over less than 0.2 eV or, if that minimum is no hop away, by a way no higher than its lowest hop. Values are for the settled form unless they say otherwise. H was searched throughout one sphere, of radius 3.5 Å about an O, so its forms lie at different places. At +1 it's a hydroxyl. At −1 it was searched as H⁻ on metal, and separately as a hydroxyl beside two electrons that metals trap within 4.2 Å of the H, and a level takes the lower of those in each method unless it says otherwise. That second search mostly began by drawing two metals together as the O between them made way. It had no learned potential, hops or settling, so how fast its form arises is unknown, and charge 0 wasn't started from it. A hop moves an O or H by over 1.5 Å to another site, or changes what an H is bonded to. It keeps any trapped electrons at every minimum and saddle on its way, and in r²SCAN has a barrier back of at least 0.15 eV. Its barrier is r²SCAN's highest saddle over the start, with no zero-point energy or correction for images. Where it has several, those within 0.1 eV of that one were tested too, and some lower ones, as where its prefactor is large. Its rate adds the waiting time over any of them that lengthens the wait by a quarter or more in some method. An untested one may still be the slowest. A rate is along that one way, and counts no time in any minimum but the start. A hop's end may fall further. A single hop may be undone, so these aren't the activation energies of diffusion. Climbing-image nudged elastic bands (NEBs) ran towards the likeliest neighbouring minima. A saddle was sought at each hump, and any that converged was relaxed down both sides, until saddles, or NEBs with no hump, joined the two ends, or a few rounds had run. The lowest hops found are given, with each sort of end in turn. Rates are from harmonic transition-state theory with quantum modes and no thermal expansion, times Skodje and Truhlar's tunnelling factor for a parabolic barrier. A prefactor is one saddle's rate divided by exp(−barrier/kT), so it includes the zero-point energy, which the barrier leaves out. Every method's rate has r²SCAN's prefactor, in which any other mode within 15 cm⁻¹ of zero counts as 15. The modes are the whole cell's, at the lower cutoff. Structures and charges are r²SCAN's. In, Ga and Zn count as bonded to O within 2.65, 2.35 and 2.5 Å, and to H within 2.45, 2.2 and 2.25. A bond to O is broken or made if it passes that by 0.15 Å on both sides. Coordinates are in Å from the O, the vacant site, the H or the middle of two H.", "film's_making": "The film is modelled by 8 cubic, periodic and stoichiometric cells of 174 atoms, with no surface and no hydrogen of their own. A learned potential cooled each from a melt, at 10 K/ps from 1,900 to 700 K, at no pressure. r²SCAN relaxed the cells to zero pressure, though a cube keeps a shear stress of about 1 GPa, and aged them: it put a vacancy (neutral, and +2) or a proton at each O, or a hydride beside each metal atom, relaxed, undid that and relaxed again, and kept any form that was over 0.04 eV lower with no O–O or metal–metal bond. A wider search can still find lower ones. A sputtered or ALD film isn't made so, and its structure may differ.", "known_errors": "At 34 sites r²SCAN's search was repeated with twice the effort and another seed. Of their 50 lowest barriers, 37 stayed within 0.05 eV. The rest moved by a median of 24%, and three several-fold, mostly as the defect began in another form. At the full cutoff and with opposite finite differences, 12 hops' r²SCAN prefactors moved by 0.08 of a decade (root mean square; 20%), but the harmonic approximation itself wasn't tested. Converged again in cells eight times as large, in r²SCAN at the lower cutoff, 61 barriers moved by 0.10 eV (root mean square; 12% of their mean), and most where the defect rearranges the film widely. Nine more had saddles whose filled level lay over r²SCAN's conduction edge or within 0.3 eV of it, and at least four of those ionised. Even with their electrons kept at the defect, the nine fell by 25% on average (17% in HSE06 at those structures), and two by over 75%. At the same structures, 31 r²SCAN barriers differed in VASP by 0.05 eV (root mean square; 6%). Against the RPA at the same structures, 36 barriers of defects with H were on average 12% lower in r²SCAN, and 7 to 8% in HSE06 and DD-PBE0, while HISS's scattered by 12%. For 24 of bare vacancies, the root mean square difference was 5% in HSE06 and DD-PBE0, 10% in r²SCAN and 14% in HISS. ", "lab_check": "We found no measurement of single hops in a film, or of H⁻'s, so only H⁺'s long-range diffusion was tested. For H⁺ in crystalline In₂O₃, HSE06's diffusivity at 450 °C was 6 times the measured one, within our bar of 30 times, but its activation energy was 44% (0.21 eV) too high, which misses our bar of 25%. In amorphous InGaZnO₄, HSE06's diffusivity (a geometric mean of eight cells) was off from four measured ones by a factor of 12 (from the logarithms' root mean square), within the bar of 30, being about 12 times too low at 100 °C and 19 times too high at 400. Its activation energy was 54% (0.44 eV) over the slope through those four, which misses the bar of 25%, and the other methods' were 46 to 68% over. The search was widened after the first comparison, in which HSE06 had a factor of 14 and 61%. The four are from one study, by way of a later paper's figure, of films rich in H whose ratio we took to be 1:1:1, and don't lie on one line: deuterium's slope up to 200 °C is 0.89 eV, and H's from 300 °C is 1.29. In crystalline ZnO, where we set no bar as measured slopes disagree, HSE06's diffusivity at 300 °C was about 85 times two measured ones, which traps may lower. Models of films' anneals and transistors' drift that were built on like calculations have missed their tests against measurements.", "cell": {"atoms": "In12 Ga48 Zn12 O102", "side_Å": 13.08, "film's_density_g/cm³": 5.53}, "site": "cell 6, site 131, an O that was chosen at random, apart from its cell's others", "charges": [{"charge": "+1", "start": {"hydrogen_is": "a hydroxyl", "hydrogen": [{"nearest_O_Å": 0.973, "next_O_Å": 2.01, "between_those_O_Å": 2.79, "nearest_O's_metals": "Ga at 1.87 Å (4 O), In at 2.24 Å (6 O), Zn at 2.49 Å (4 O)", "Bader_charge_e": 0.61}]}, "search": "19 relaxations at neighbouring places, 31 NEBs and 39 saddles, after pooling with another search in this cell", "hops": [{"hop": "the proton moves to another O", "saddles_on_the_way": 2, "H_moves_Å": [2.73], "film's_change": {"furthest_move": "O by 0.68 Å", "move_over_0.5_Å": "1 O", "bonds_broken": "1 In–O and 1 Ga–O", "bonds_made": "1 In–O"}, "saddle": {"its_unstable_mode_moves_most": "H", "hydrogen": [{"nearest_O_Å": 1.152, "next_O_Å": 1.3, "between_those_O_Å": 2.42, "nearest_O's_metals": "Ga at 1.84 Å (4 O), Ga at 1.91 Å (4 O)", "Bader_charge_e": 0.63}], "atoms_within_3.5_Å_of_the_moving_H_xyz": "H 0.00 0.00 0.00; O -0.14 -1.14 0.05; O 0.43 1.20 0.24; In 1.27 0.31 2.03; Ga -1.84 -1.57 0.58; Ga 1.55 -1.94 -0.32; Ga -0.63 2.68 0.31; O 2.54 -1.15 1.00; O -2.81 -0.09 0.93; O -0.33 1.26 -2.67; O 1.97 -1.23 -1.98; Ga 1.30 0.35 -2.79; O -0.98 -1.56 -2.69; O -0.67 0.73 3.12; Ga -2.31 1.04 2.32; Ga -1.69 0.05 -3.01", "imaginary_wavenumber_cm⁻¹": 499}, "end": {"hydrogen_is": "a hydroxyl", "hydrogen": [{"nearest_O_Å": 1.032, "next_O_Å": 1.49, "between_those_O_Å": 2.52, "nearest_O's_metals": "Ga at 1.85 Å (4 O), Ga at 1.93 Å (4 O)", "Bader_charge_e": 0.64}]}, "end_over_the_start_eV": {"r²SCAN": -0.03, "HSE06": 0.0, "DD-PBE0": 0.02, "HISS": 0.06, "HSE06, relaxed": 0.0}, "barrier_eV": {"r²SCAN": 0.28, "HSE06": 0.32, "DD-PBE0": 0.35, "HISS": 0.39, "HSE06, relaxed": 0.32}, "barrier's_range_across_methods": {"eV": 0.12, "percent_of_their_mean": 35}, "zero-point_change_eV": -0.13, "other_saddles_that_slow_it": [{"over_r²SCAN's_highest_eV": {"r²SCAN": -0.01, "HSE06": 0.02, "DD-PBE0": 0.02, "HISS": 0.05}, "imaginary_wavenumber_cm⁻¹": 344, "zero-point_change_eV": -0.06, "prefactor_THz": {"100 °C": 39.0, "250 °C": 33.0, "400 °C": 30.0}}], "rates": {"100 °C": {"prefactor_THz": 190.0, "log10_of_the_rate_per_second": {"r²SCAN": 9.9, "HSE06": 9.0, "DD-PBE0": 8.5, "HISS": 7.6, "HSE06, relaxed": 8.9}, "range_in_decades": 2.3, "H's_rate_over_D's": 1.8}, "250 °C": {"prefactor_THz": 67.0, "log10_of_the_rate_per_second": {"r²SCAN": 10.8, "HSE06": 10.1, "DD-PBE0": 9.8, "HISS": 9.2, "HSE06, relaxed": 10.1}, "range_in_decades": 1.6, "H's_rate_over_D's": 1.8}, "400 °C": {"prefactor_THz": 38.0, "log10_of_the_rate_per_second": {"r²SCAN": 11.2, "HSE06": 10.7, "DD-PBE0": 10.5, "HISS": 10.0, "HSE06, relaxed": 10.7}, "range_in_decades": 1.2, "H's_rate_over_D's": 1.7}}, "notes": ["Its rates, and H's over D's (in r²SCAN), count the other saddle given too, while the barrier and the prefactor beside them are those of r²SCAN's highest alone. A height over it is from single points at both saddles, as the search left them, with spin tested only at a narrow gap. Relaxed HSE06 takes HSE06's."]}, {"hop": "the proton moves to another O", "saddles_on_the_way": 1, "H_moves_Å": [2.98], "film's_change": {"furthest_move": "Ga by 0.90 Å", "move_over_0.5_Å": "1 Ga", "bonds_broken": "1 Ga–O", "bonds_made": "1 Ga–O"}, "saddle": {"its_unstable_mode_moves_most": "H", "hydrogen": [{"nearest_O_Å": 1.199, "next_O_Å": 1.26, "between_those_O_Å": 2.45, "nearest_O's_metals": "Ga at 1.84 Å (4 O), Ga at 1.92 Å (4 O)", "Bader_charge_e": 0.61}], "atoms_within_3.5_Å_of_the_moving_H_xyz": "H 0.00 0.00 0.00; O -1.03 -0.49 0.36; O 1.11 0.60 -0.10; Ga 0.43 2.27 -0.03; Ga -1.09 0.52 2.00; Ga -0.60 -2.27 0.23; O 1.18 -2.21 0.12; O -1.27 2.02 0.84; In 2.16 -0.41 1.45; O 0.49 0.15 2.86; O 0.80 0.72 -3.02; O -2.11 0.01 -2.55; Zn -3.05 -0.91 -1.08; Ga -0.55 -0.50 -3.33", "imaginary_wavenumber_cm⁻¹": 792}, "end": {"hydrogen_is": "a hydroxyl", "hydrogen": [{"nearest_O_Å": 0.978, "next_O_Å": 1.64, "between_those_O_Å": 2.56, "nearest_O's_metals": "Ga at 1.85 Å (4 O), Zn at 2.02 Å (5 O)", "Bader_charge_e": 0.61}]}, "end_over_the_start_eV": {"r²SCAN": 0.11, "HSE06": 0.17, "DD-PBE0": 0.21, "HISS": 0.31, "HSE06, relaxed": 0.16}, "barrier_eV": {"r²SCAN": 0.65, "HSE06": 0.7, "DD-PBE0": 0.74, "HISS": 0.85, "HSE06, relaxed": 0.68}, "barrier's_range_across_methods": {"eV": 0.2, "percent_of_their_mean": 27}, "zero-point_change_eV": -0.13, "rates": {"100 °C": {"prefactor_THz": 490.0, "log10_of_the_rate_per_second": {"r²SCAN": 5.9, "HSE06": 5.2, "DD-PBE0": 4.7, "HISS": 3.3, "HSE06, relaxed": 5.4}, "range_in_decades": 2.7, "H's_rate_over_D's": 4.1}, "250 °C": {"prefactor_THz": 140.0, "log10_of_the_rate_per_second": {"r²SCAN": 7.9, "HSE06": 7.4, "DD-PBE0": 7.0, "HISS": 6.0, "HSE06, relaxed": 7.6}, "range_in_decades": 1.9, "H's_rate_over_D's": 2.8}, "400 °C": {"prefactor_THz": 74.0, "log10_of_the_rate_per_second": {"r²SCAN": 9.0, "HSE06": 8.6, "DD-PBE0": 8.3, "HISS": 7.5, "HSE06, relaxed": 8.7}, "range_in_decades": 1.5, "H's_rate_over_D's": 2.3}}}, {"hop": "the proton moves to another O", "saddles_on_the_way": 2, "H_moves_Å": [4.68], "film's_change": {"furthest_move": "In by 1.00 Å", "move_over_0.5_Å": "1 In", "bonds_broken": "1 In–O and 1 Ga–O", "bonds_made": "1 In–O"}, "saddle": {"its_unstable_mode_moves_most": "H", "hydrogen": [{"nearest_O_Å": 1.163, "next_O_Å": 1.3, "between_those_O_Å": 2.43, "nearest_O's_metals": "Ga at 1.86 Å (4 O), Zn at 2.21 Å (4 O), In at 2.27 Å (6 O)", "Bader_charge_e": 0.58}], "atoms_within_3.5_Å_of_the_moving_H_xyz": "H 0.00 0.00 0.00; O -0.76 -0.23 -0.85; O 0.61 -0.10 1.15; In -0.63 -1.87 0.71; Ga 0.16 1.75 1.32; Zn 0.81 0.90 -1.92; O 0.87 2.08 -0.41; Ga -2.20 0.94 -0.79; O -1.63 2.12 0.51; O 0.93 -3.11 -0.12; O -2.33 -1.30 1.93; O 0.98 -0.40 -3.31", "imaginary_wavenumber_cm⁻¹": 787}, "end": {"hydrogen_is": "a hydroxyl", "hydrogen": [{"nearest_O_Å": 0.966, "next_O_Å": 2.43, "between_those_O_Å": 2.8, "nearest_O's_metals": "Ga at 1.91 Å (5 O), In at 2.23 Å (6 O)", "Bader_charge_e": 0.58}]}, "end_over_the_start_eV": {"r²SCAN": -0.54, "HSE06": -0.53, "DD-PBE0": -0.53, "HISS": -0.54, "HSE06, relaxed": -0.52}, "barrier_eV": {"r²SCAN": 0.76, "HSE06": 0.83, "DD-PBE0": 0.86, "HISS": 0.95, "HSE06, relaxed": 0.83}, "barrier's_range_across_methods": {"eV": 0.19, "percent_of_their_mean": 23}, "zero-point_change_eV": -0.13, "rates": {"100 °C": {"prefactor_THz": 120.0, "log10_of_the_rate_per_second": {"r²SCAN": 3.8, "HSE06": 2.9, "DD-PBE0": 2.4, "HISS": 1.2, "HSE06, relaxed": 2.9}, "range_in_decades": 2.6, "H's_rate_over_D's": 3.7}, "250 °C": {"prefactor_THz": 36.0, "log10_of_the_rate_per_second": {"r²SCAN": 6.3, "HSE06": 5.6, "DD-PBE0": 5.2, "HISS": 4.4, "HSE06, relaxed": 5.6}, "range_in_decades": 1.9, "H's_rate_over_D's": 2.7}, "400 °C": {"prefactor_THz": 19.0, "log10_of_the_rate_per_second": {"r²SCAN": 7.6, "HSE06": 7.1, "DD-PBE0": 6.8, "HISS": 6.2, "HSE06, relaxed": 7.1}, "range_in_decades": 1.5, "H's_rate_over_D's": 2.2}}}, {"hop": "the proton moves to another O", "saddles_on_the_way": 3, "H_moves_Å": [4.32], "film's_change": {"furthest_move": "Zn by 0.76 Å", "move_over_0.5_Å": "1 Zn and 1 O", "bonds_broken": "1 Ga–O and 1 Zn–O", "bonds_made": "1 Zn–O"}, "saddle": {"its_unstable_mode_moves_most": "H", "hydrogen": [{"nearest_O_Å": 1.157, "next_O_Å": 1.31, "between_those_O_Å": 2.47, "nearest_O's_metals": "Ga at 1.87 Å (4 O), In at 2.31 Å (6 O), Zn at 2.32 Å (4 O)", "Bader_charge_e": 0.6}], "atoms_within_3.5_Å_of_the_moving_H_xyz": "H 0.00 0.00 0.00; O -0.71 -0.84 -0.36; O 0.70 1.05 0.37; Zn 0.46 0.06 -2.15; Ga -0.02 0.86 2.09; Ga -2.32 0.09 -0.13; O -1.77 1.22 1.21; O 0.42 -0.95 2.27; In -0.57 -2.53 1.20; Ga 0.97 2.66 -0.53; O 1.73 1.50 -1.99; O -2.63 0.99 -1.67; O 0.98 -1.60 -2.84", "imaginary_wavenumber_cm⁻¹": 645}, "end": {"hydrogen_is": "a hydroxyl", "hydrogen": [{"nearest_O_Å": 0.969, "next_O_Å": 2.27, "between_those_O_Å": 3.19, "nearest_O's_metals": "Ga at 1.92 Å (5 O), Ga at 1.93 Å (5 O)", "Bader_charge_e": 0.59}]}, "end_over_the_start_eV": {"r²SCAN": 0.26, "HSE06": 0.24, "DD-PBE0": 0.22, "HISS": 0.18, "HSE06, relaxed": 0.24}, "barrier_eV": {"r²SCAN": 0.93, "HSE06": 0.92, "DD-PBE0": 0.92, "HISS": 0.93, "HSE06, relaxed": 0.92}, "barrier's_range_across_methods": {"eV": 0.01, "percent_of_their_mean": 1}, "zero-point_change_eV": -0.08, "rates": {"100 °C": {"prefactor_THz": 39.0, "log10_of_the_rate_per_second": {"r²SCAN": 1.1, "HSE06": 1.2, "DD-PBE0": 1.2, "HISS": 1.0, "HSE06, relaxed": 1.1}, "range_in_decades": 0.2, "H's_rate_over_D's": 3.7}, "250 °C": {"prefactor_THz": 15.0, "log10_of_the_rate_per_second": {"r²SCAN": 4.2, "HSE06": 4.3, "DD-PBE0": 4.3, "HISS": 4.2, "HSE06, relaxed": 4.3}, "range_in_decades": 0.1, "H's_rate_over_D's": 2.6}, "400 °C": {"prefactor_THz": 8.9, "log10_of_the_rate_per_second": {"r²SCAN": 6.0, "HSE06": 6.1, "DD-PBE0": 6.1, "HISS": 6.0, "HSE06, relaxed": 6.0}, "range_in_decades": 0.1, "H's_rate_over_D's": 2.2}}}]}, {"charge": "−1", "start": {"hydrogen_is": "H on metal", "hydrogen": [{"nearest_O_Å": 2.325, "its_metals": "Ga at 1.77 Å (5 O), In at 1.87 Å (5 O), Ga at 2.16 Å (4 O)", "Bader_charge_e": -0.5}]}, "search": "40 relaxations at neighbouring places, 20 NEBs and 24 saddles", "ionising": "It can give electrons to the conduction band, as it becomes a hydroxyl. In r²SCAN the lowest such way found has its top 1.53 eV over the start. That is only an upper bound, and has no rate, since the band lies well over its true edge at this k-point.", "hops": [{"hop": "H moves among the metals", "saddles_on_the_way": 3, "at_the_highest": "a rearrangement on the way", "H_moves_Å": [2.2], "film's_change": {"furthest_move": "O by 1.54 Å", "move_over_0.5_Å": "10 O and 4 Ga", "bonds_broken": "2 In–O and 5 Ga–O", "bonds_made": "2 In–O, 1 Ga–O and 1 Zn–O"}, "saddle": {"its_unstable_mode_moves_most": "O", "hydrogen": [{"nearest_O_Å": 2.321, "its_metals": "Ga at 1.53 Å (3 O)", "Bader_charge_e": -0.36}], "moving_O's_metals": "Ga at 1.87 Å (4 O), In at 2.19 Å (5 O)", "atoms_within_3.5_Å_of_the_moving_O_xyz": "O 0.00 0.00 0.00; Ga -1.60 -0.05 -0.95; In 0.48 -1.67 1.34; In 0.07 2.03 1.71; In 1.89 -0.87 -1.69; O 1.47 -2.37 -0.34; O -2.78 -0.53 0.35; O 2.88 0.71 -0.64; O -2.28 1.52 -1.60; O 0.55 0.45 3.10; O -1.37 2.90 0.49; O -2.01 -1.24 -2.34; O 0.69 2.68 -1.87; O -1.10 -1.83 2.65; H -0.84 0.53 -3.28; O 1.45 3.09 0.60", "imaginary_wavenumber_cm⁻¹": 101}, "end": {"hydrogen_is": "H on metal", "hydrogen": [{"nearest_O_Å": 2.371, "its_metals": "Ga at 1.53 Å (3 O)", "Bader_charge_e": -0.37}]}, "end_over_the_start_eV": {"r²SCAN": 0.45, "HSE06": 0.41, "DD-PBE0": 0.39, "HISS": 0.34, "HSE06, relaxed": 0.4}, "barrier_eV": {"r²SCAN": 0.75, "HSE06": 0.7, "DD-PBE0": 0.68, "HISS": 0.6, "HSE06, relaxed": 0.7}, "barrier's_range_across_methods": {"eV": 0.15, "percent_of_their_mean": 22}, "zero-point_change_eV": 0.05, "other_saddles_that_slow_it": [{"over_r²SCAN's_highest_eV": {"r²SCAN": -0.05, "HSE06": -0.09, "DD-PBE0": -0.11, "HISS": -0.12}, "imaginary_wavenumber_cm⁻¹": 85, "zero-point_change_eV": 0.05, "prefactor_THz": {"100 °C": 0.62, "250 °C": 0.87, "400 °C": 1.0}}], "rates": {"100 °C": {"prefactor_THz": 0.85, "log10_of_the_rate_per_second": {"r²SCAN": 1.7, "HSE06": 2.4, "DD-PBE0": 2.7, "HISS": 3.8, "HSE06, relaxed": 2.5}, "range_in_decades": 2.1, "H's_rate_over_D's": 0.9}, "250 °C": {"prefactor_THz": 1.2, "log10_of_the_rate_per_second": {"r²SCAN": 4.7, "HSE06": 5.2, "DD-PBE0": 5.5, "HISS": 6.3, "HSE06, relaxed": 5.3}, "range_in_decades": 1.6, "H's_rate_over_D's": 0.9}, "400 °C": {"prefactor_THz": 1.4, "log10_of_the_rate_per_second": {"r²SCAN": 6.4, "HSE06": 6.8, "DD-PBE0": 7.0, "HISS": 7.6, "HSE06, relaxed": 6.8}, "range_in_decades": 1.3, "H's_rate_over_D's": 1.0}}, "notes": ["Its rates, and H's over D's (in r²SCAN), count the other saddle given too, while the barrier and the prefactor beside them are those of r²SCAN's highest alone. A height over it is from single points at both saddles, as the search left them, with spin tested only at a narrow gap. Relaxed HSE06 takes HSE06's."]}, {"hop": "from H on metal to a hydroxyl", "saddles_on_the_way": 2, "H_moves_Å": [1.75], "film's_change": {"furthest_move": "O by 1.22 Å", "move_over_0.5_Å": "3 O and 1 Ga", "bonds_broken": "1 In–O and 2 Ga–O", "bonds_made": "1 Zn–O"}, "saddle": {"its_unstable_mode_moves_most": "H", "hydrogen": [{"nearest_O_Å": 1.486, "its_metals": "Ga at 1.69 Å (3 O), In at 2.42 Å (5 O)", "Bader_charge_e": -0.09}], "atoms_within_3.5_Å_of_the_moving_H_xyz": "H 0.00 0.00 0.00; O 0.44 0.21 1.40; Ga -1.39 -0.13 -0.96; In 1.79 -0.88 -1.37; O 1.45 -2.29 0.11; In 0.77 -1.76 1.98; O -2.80 -0.11 0.25; In 0.14 2.09 2.08; O -1.33 2.61 0.54; O -1.56 1.28 -2.24; O 2.94 0.71 -0.50; O 0.77 2.75 -1.55; O -2.08 -1.40 -2.14; Ga 0.19 1.59 -2.88; O 1.56 0.38 -3.10", "imaginary_wavenumber_cm⁻¹": 961}, "end": {"hydrogen_is": "a hydroxyl", "hydrogen": [{"nearest_O_Å": 0.981, "next_O_Å": 2.78, "between_those_O_Å": 3.08, "nearest_O's_metals": "In at 2.07 Å (5 O), In at 2.19 Å (5 O)", "Bader_charge_e": 0.52}], "trapped_electrons": {"of_the_highest_filled_level": "Ga with 3 O has 24% (and gains 0.84 e), In with 5 O has 11% (and gains 0.31 e)", "closest_of_those_metals": "Ga–In at 2.93 Å, against 3.50 in the perfect film"}}, "end_over_the_start_eV": {"r²SCAN": 0.05, "HSE06": -0.07, "DD-PBE0": -0.07, "HISS": -0.07, "HSE06, relaxed": -0.08}, "barrier_eV": {"r²SCAN": 0.86, "HSE06": 0.82, "DD-PBE0": 0.82, "HISS": 0.78, "HSE06, relaxed": 0.81}, "barrier's_range_across_methods": {"eV": 0.08, "percent_of_their_mean": 9}, "zero-point_change_eV": -0.03, "rates": {"100 °C": {"prefactor_THz": 260.0, "log10_of_the_rate_per_second": {"r²SCAN": 2.8, "HSE06": 3.3, "DD-PBE0": 3.3, "HISS": 3.8, "HSE06, relaxed": 3.5}, "range_in_decades": 1.0, "H's_rate_over_D's": 2.7}, "250 °C": {"prefactor_THz": 160.0, "log10_of_the_rate_per_second": {"r²SCAN": 5.9, "HSE06": 6.3, "DD-PBE0": 6.3, "HISS": 6.7, "HSE06, relaxed": 6.4}, "range_in_decades": 0.7, "H's_rate_over_D's": 2.0}, "400 °C": {"prefactor_THz": 140.0, "log10_of_the_rate_per_second": {"r²SCAN": 7.7, "HSE06": 8.0, "DD-PBE0": 8.0, "HISS": 8.3, "HSE06, relaxed": 8.1}, "range_in_decades": 0.6, "H's_rate_over_D's": 1.7}}}]}], "note_on_the_runs": "A run of rough relaxations has up to four, with the time of all and the steps of the longest.", "run_times": ["rough r²SCAN relaxations of a search, in our DFT code, 16 runs (175 atoms): 370 to 2,261 s each on 4 vCPUs (AMD EPYC, Intel Xeon).", "rough r²SCAN bands, with their saddles and descents, in our DFT code, 51 runs (175 atoms): 371 to 11,680 s each on 4 vCPUs (AMD EPYC, Intel Xeon).", "a rough r²SCAN saddle and its descents, in our DFT code (175 atoms): 608 s on 4 vCPUs (AMD EPYC 9755).", "r²SCAN saddle search and single point, in our DFT code, 7 runs (175 atoms): 215 to 550 s each on 8 vCPUs (AMD EPYC, Intel Xeon).", "single points in HSE06, DD-PBE0, HISS, with the search for lower states, in our DFT code, 12 runs (175 atoms): 40 to 48 s each on one H100.", "HSE06 saddle search and single point, in our DFT code, 6 runs (175 atoms): 30 to 44 s each on one H100.", "r²SCAN relaxation and single point, in our DFT code, 6 runs (175 atoms): 180 to 762 s each on 8 vCPUs (AMD EPYC, AMD EPYC 9755, Intel Xeon).", "HSE06 relaxation and single point, in our DFT code, 6 runs (175 atoms): 23 to 35 s each on one H100.", "the whole cell's rough r²SCAN force constants, by finite differences, in our DFT code, 11 runs (175 atoms): 197 to 292 s each on one H100.", "single points in r²SCAN, HSE06, DD-PBE0, HISS, with the search for lower states, in our DFT code, 6 runs (175 atoms): 42 to 43 s each on one H100."]}